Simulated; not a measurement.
{"subject": "Diffusion of one P adatom on bare InP(110)", "series": ["Adatoms on bare InP(110), in which the adatom changes", "P adatoms on bare faces of compounds and semiconductors, in which the substrate changes"], "substrate": "The cell has In₃₀P₃₀ and one adatom, in 12.49 × 11.77 Å at 90°, and is 24.3 Å high. The slab was cut from the bulk crystal, with 5 atomic layers and a bare, relaxed back. The lowest 2 are held. Its lattice constants are r²SCAN+rVV10's. The clean slab was relaxed in each semilocal method, also from one random shake, which found nothing lower by over 0.02 eV.", "method": {"r²SCAN+rVV10": "Plane-wave PAW in the DFT code, with a cutoff of 450 eV (the middle of a smooth one), 2 × 2 k-points shifted off Γ, Gaussian smearing of 0.01 eV extrapolated to zero, and a dipole correction. Spin is collinear, with a free moment. Each site and saddle is converged to 0.03 eV/Å on DFT's own forces, and each saddle's DFT curvature along its path is negative or nearly zero, unless a doubt says otherwise. Forces had an SCF tolerance of 1e-6 eV an atom, which is looser than the default. Each energy had the default, and the program's search for lower electronic states.", "rev-vdW-DF2": "Converged in the same way in the same cell, with a cutoff of 420 eV. Its points began at r²SCAN+rVV10's, and it had no search of its own for other sites or paths.", "PBEsol": "Converged in the same way in the same cell, with a cutoff of 420 eV. Its points began at r²SCAN+rVV10's, and it had no search of its own for other sites or paths.", "HSE06+D3(BJ)": "Single points on r²SCAN+rVV10's structures, at 420 eV, with the search for lower electronic states. D3 has its published weights, under which its coefficients can jump along a path, so the barriers are HSE06's without it. Only each route's highest saddle was repeated.", "search": "The learned potential PET-MAD-S v1.6.0, corrected to this case's 91 r²SCAN+rVV10 points, proposed the structures. From 17 unlike places it found 5 sites and traced 12 paths between sites. Exchange with the surface's atoms isn't covered. Every energy here is DFT's, but which sites a saddle joins, and the stability of each point in other directions, rest on that corrected potential. Further rounds let routes stop at minima beneath the surface that lie above the lowest site, but DFT converged no lower route, so the sites and routes are the earlier rounds'.", "left_out": "The energies have no zero-point or thermal part, and no spin–orbit coupling. The cell is neutral, and the surface has no defects but those named."}, "known_errors": ["Against 87 measured barriers on flat faces, mostly of metals, r²SCAN+rVV10's median error is 26% (0.08 eV), more often too high than too low, which misses our mark of 20%. Between cases that share an adatom or a substrate and differ by over 0.1 eV, it has the right order in 169 of 186 pairs, with a mean error of 47% of the mean difference. The measurements have errors too, and those of different laboratories sometimes differ severalfold. Only 9 of them aren't on metals (Ge(001), Si(001), TiO2(110), graphene), and there the median error is 31% (0.09 eV), or 26% in PBEsol.", "Against 26 measured adsorption energies of metal atoms, nearly all on metals, r²SCAN+rVV10's median error is 26% (0.53 eV; always guessing the measured median gives 15%), and it binds too strongly in 21. That misses our mark of 10%.", "A harder search from other starts, begun on another potential, was made for 19 random cases of this sort (4 slower ones, on the less symmetric faces above all, had not ended, and may do worse). It changed 1 of 18 barriers by over 0.03 eV (+0.12 eV), and 3 more had a value in only one of the searches. Rearranged structures are only met by chance, and it met one over 0.1 eV below the usual search's lowest in 4 of those cases. In one its lowest site was 0.1 eV (3%) lower.", "Thicker or wider slabs of this sort weren't tried with an adatom."], "meanings": "An adsorption energy is from the clean slab and the free atom, and is negative where the atom binds. A barrier for hopping is the highest saddle on the lowest route that was found from the adatom's lowest site to a copy of it, less that site's energy. A structure counts as rearranged, and not as a site, if an atom of the slab has left its place, or if the adatom lies over 2 Å below where it would touch the slab from above (by covalent radii).", "energies_eV": {"barrier for hopping, in the easiest direction": {"r²SCAN+rVV10": 0.639, "rev-vdW-DF2": 0.524, "PBEsol": 0.544, "HSE06": 0.742}, "barrier for hopping, in any other direction": {"r²SCAN+rVV10": 0.934, "rev-vdW-DF2": 0.867, "PBEsol": 0.86, "HSE06": 0.94}, "adsorption energy": {"r²SCAN+rVV10": -2.334, "rev-vdW-DF2": -2.432, "PBEsol": -2.642, "HSE06+D3(BJ)": -2.369}}, "agreement_between_methods": ["The barrier for hopping spans 0.218 eV among these 4 methods, or 36% of their mean size.", "The adsorption energy spans 0.308 eV among these 4 methods, or 13% of their mean size.", "They agree on the sign of each energy that more than one of them gives."], "rates_per_second": {"about": "At 25, 100, 250 and 400 °C, for crossing one copy of that saddle from the site that its barrier counts from, by transition-state theory with no tunnelling or recrossing. Every method takes r²SCAN+rVV10's prefactors, which treat the adatom alone, on a held slab, as a quantum harmonic oscillator. The prefactors haven't been checked against measurements, and an error of 0.1 eV in a barrier changes a rate 49-fold at 25 °C and 5.6-fold at 400 °C.", "hopping, in the easiest direction": {"prefactor": "1.0e13, 9.8e12, 9.4e12, 9.3e12 (from vibrations of 3.5, 8.2 and 9.5 THz at the site, and 5.1 and 5.9 THz across the saddle)", "r²SCAN+rVV10": "1.6e2, 2.3e4, 6.6e6, 1.5e8", "rev-vdW-DF2": "1.4e4, 8.2e5, 8.4e7, 1.1e9", "PBEsol": "6.5e3, 4.4e5, 5.4e7, 7.8e8", "HSE06": "2.9e0, 9.3e2, 6.7e5, 2.6e7", "fastest_over_slowest": "4.8e3, 8.8e2, 1.3e2, 43"}, "hopping, in any other direction": {"prefactor": "1.2e13, 1.1e13, 1.1e13, 1.1e13 (from vibrations of 3.5, 8.2 and 9.5 THz at the site, and 2.5 and 10.2 THz across the saddle)", "r²SCAN+rVV10": "1.9e-3, 2.8e0, 1.1e4, 1.1e6", "rev-vdW-DF2": "2.6e-2, 2.2e1, 5.0e4, 3.6e6", "PBEsol": "3.4e-2, 2.8e1, 5.8e4, 4.0e6", "HSE06": "1.5e-3, 2.3e0, 9.8e3, 1.0e6", "fastest_over_slowest": "23, 12, 5.9, 4"}}, "routes_in_r²SCAN+rVV10": {"barrier for hopping, in the easiest direction": "The route runs along the [1-10] chains. On the corrected potential the route has 5 moves, of 2.1, 2.0, 0.5, 2.1 and 2.1 Å, and advances by (4.2, 0.0) Å.", "barrier for hopping, in any other direction": "The route runs across the [1-10] chains. On the corrected potential the route has 4 moves, of 2.1, 2.0, 3.5 and 0.1 Å, and advances by (0.0, -5.9) Å. A move of under 0.3 Å is the surface's own rearrangement, such as a dimer's flip."}, "sites_and_saddles_in_r²SCAN+rVV10": {"lowest site": {"nearest_neighbours_A": "1 P at 2.17, 1 In at 2.50, 1 In at 2.83", "height_over_the_clean_slab's_outermost_atom_A": 0.97, "most_displaced_atom_of_the_slab": "P, by 0.55 Å", "adatom's_Bader_charge_e": -0.37, "adatom's_Hirshfeld_moment_muB": 0.5, "cell's_moment_muB": 1.0, "highest_filled_and_lowest_empty_level_at_the_sampled_k_points_from_the_vacuum_eV": {"r²SCAN+rVV10": [-5.42, -4.44], "HSE06+D3(BJ)": [-5.64, -4.18]}, "atoms_around_the_adatom_A": "P 0.00 0.00 0.00; P 0.52 1.89 -0.93; In -2.09 -0.02 -1.36; In 2.38 0.24 -1.50; P -2.00 -1.58 -3.34; P 2.17 -1.55 -3.27"}, "saddle of the hop in the easiest direction": {"energy_over_the_lowest_site_eV": 0.639, "nearest_neighbours_A": "1 In at 2.69, 1 In at 2.70", "height_over_the_clean_slab's_outermost_atom_A": 0.61, "most_displaced_atom_of_the_slab": "In, by 0.35 Å", "adatom's_Bader_charge_e": -0.31, "adatom's_Hirshfeld_moment_muB": 0.67, "cell's_moment_muB": 1.0, "highest_filled_and_lowest_empty_level_at_the_sampled_k_points_from_the_vacuum_eV": {"r²SCAN+rVV10": [-5.55, -4.36], "HSE06+D3(BJ)": [-5.76, -4.14]}, "adatom's_rough_share_of_the_motion_along_the_path": 0.78, "atoms_around_the_adatom_A": "P 0.00 0.00 0.00; In -2.08 1.32 -1.08; In 2.09 1.32 -1.08; P 0.00 2.74 -0.58; P 0.00 -2.75 -0.68; In 0.00 -1.67 -3.02; P -2.11 -0.27 -3.05; P 2.12 -0.27 -3.05"}, "saddle of the hop in another direction": {"energy_over_the_lowest_site_eV": 0.934, "nearest_neighbours_A": "1 P at 2.12, 1 In at 2.87", "height_over_the_clean_slab's_outermost_atom_A": 1.31, "most_displaced_atom_of_the_slab": "P, by 0.37 Å", "adatom's_Bader_charge_e": -0.23, "adatom's_Hirshfeld_moment_muB": 0.63, "cell's_moment_muB": 1.0, "highest_filled_and_lowest_empty_level_at_the_sampled_k_points_from_the_vacuum_eV": {"r²SCAN+rVV10": [-4.8, -4.11], "HSE06+D3(BJ)": [-4.94, -3.91]}, "adatom's_rough_share_of_the_motion_along_the_path": 0.79, "atoms_around_the_adatom_A": "P 0.00 0.00 0.00; P -1.09 -0.73 -1.66; In 1.17 -1.88 -1.83; P 3.17 -0.54 -1.28; In -1.16 0.75 -3.73; In -3.30 -1.99 -1.89; P 0.97 2.12 -3.65"}}, "clean_surface": {"band_edges_on_a_Γ_centred_2x2_mesh_from_the_vacuum_eV": {"r²SCAN+rVV10": [-5.41, -4.07], "HSE06+D3(BJ)": [-5.6, -3.91]}, "the_same_at_the_k_points_of_the_adatom's_runs,_which_can_miss_the_edges": {"r²SCAN+rVV10": [-5.66, -3.79], "HSE06+D3(BJ)": [-5.86, -3.61]}}, "free_atom": {"moment_muB": {"r²SCAN+rVV10": 3.0, "rev-vdW-DF2": 3.0, "PBEsol": 3.0, "HSE06+D3(BJ)": 3.0}}, "run_times": ["r²SCAN+rVV10 relaxation of a clean slab (60 atoms): 77 s on 16 vCPUs (AMD EPYC).", "search for sites and paths on the learned potential PET-MAD-S v1.6.0 (61 atoms): 575 s on 8 vCPUs (AMD EPYC).", "r²SCAN+rVV10 single points that steer the search in the DFT code, 22 runs (61 atoms): 75 to 412 s each on 16 vCPUs (AMD EPYC, AMD EPYC 9755, Intel Xeon).", "search for sites and paths on the learned potential PET-MAD-S v1.6.0, corrected to the DFT points so far, 2 runs (61 atoms): 358 to 899 s each on 16 vCPUs (AMD EPYC, Intel Xeon).", "search for sites and paths on the learned potential PET-MAD-S v1.6.0, corrected to the DFT points so far, 5 runs (61 atoms): 169 to 663 s each on 8 vCPUs (AMD EPYC, Intel Xeon).", "r²SCAN+rVV10 points that settle a minimum, and its search for lower states, in the DFT code, 4 runs (61 atoms): 248 to 526 s each on 16 vCPUs (AMD EPYC, Intel Xeon).", "r²SCAN+rVV10 points that settle a saddle, and its search for lower states, in the DFT code, 6 runs (61 atoms): 421 to 1,293 s each on 16 vCPUs (AMD EPYC, AMD EPYC 9755, Intel Xeon, Intel Xeon 6975P-C).", "r²SCAN+rVV10 single point of a clean slab, with the search for lower states, in the DFT code (60 atoms): 274 s on 16 vCPUs (Intel Xeon).", "r²SCAN+rVV10 states of a free atom in the DFT code (1 atoms): 36 s on 8 vCPUs (AMD EPYC).", "r²SCAN+rVV10 single point of a clean slab, for its band edges, in the DFT code (60 atoms): 9 s on one H200.", "r²SCAN+rVV10 single points for the adatom's vibrations in the DFT code, 3 runs (61 atoms): 207 to 488 s each on 16 vCPUs (Intel Xeon).", "rev-vdW-DF2 relaxation of a clean slab, 2 runs (60 atoms): 17 to 62 s each on 16 vCPUs (AMD EPYC).", "rev-vdW-DF2 single point of a clean slab, with the search for lower states, in the DFT code (60 atoms): 73 s on 16 vCPUs (AMD EPYC).", "rev-vdW-DF2 states of a free atom in the DFT code (1 atoms): 26 s on 8 vCPUs (AMD EPYC).", "rev-vdW-DF2 points that settle a minimum, and its search for lower states, in the DFT code (61 atoms): 177 s on 16 vCPUs (Intel Xeon).", "rev-vdW-DF2 points that settle a saddle, and its search for lower states, in the DFT code, 3 runs (61 atoms): 161 to 348 s each on 16 vCPUs (AMD EPYC, Intel Xeon).", "PBEsol relaxation of a clean slab, 2 runs (60 atoms): 11 to 44 s each on 16 vCPUs (AMD EPYC).", "PBEsol single point of a clean slab, with the search for lower states, in the DFT code (60 atoms): 38 s on 16 vCPUs (AMD EPYC).", "PBEsol states of a free atom in the DFT code (1 atoms): 12 s on 8 vCPUs (AMD EPYC).", "PBEsol points that settle a minimum, and its search for lower states, in the DFT code (61 atoms): 180 s on 16 vCPUs (Intel Xeon 6975P-C).", "PBEsol points that settle a saddle, and its search for lower states, in the DFT code, 3 runs (61 atoms): 281 to 496 s each on 16 vCPUs (AMD EPYC, AMD EPYC 9755, Intel Xeon).", "HSE06+D3(BJ) single point of a clean slab, with the search for lower states, in the DFT code (60 atoms): 29 s on one H200.", "HSE06+D3(BJ) states of a free atom in the DFT code (1 atoms): 20 s on 8 vCPUs (AMD EPYC).", "HSE06+D3(BJ) single point of a clean slab, for its band edges, in the DFT code (60 atoms): 9 s on one H200.", "HSE06+D3(BJ) single points, with the search for lower states, in the DFT code (61 atoms): 1,282 s on 32 vCPUs (AMD EPYC)."]}